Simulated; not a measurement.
{"formula": "K2TlI3", "space_group": "Immm", "property": "orbital make-up of the electronic states", "method": {"name": "r²SCAN+rVV10, with Löwdin's projections of the states", "program": "our DFT code", "known_error": "In our tests on 61 crystals, our DFT code and VASP agreed within 0.05 eV on a centre and 1 point on a share nine times in ten, but another choice of orbitals often changes a share by 10 to 60% of itself, and typically moves a centre by 0.1 eV, or by 0.3 for an early metal's d and 0.7 for a metal's p."}, "notes": ["Our DFT code projects the states on free atoms' orbitals, made orthogonal by Löwdin's method, and our own script averages over energy, so counts and shares are approximate.", "A shell's centre is the mean energy of the middle 80% of its filled states, over all its element's atoms, and its marks are the means around their 10% and 90% points. Its count includes its share of the bonds, so a formally empty shell has one too.", "Energies are from the valence-band top, and states are counted down to −17 eV. A shell may have gaps between its marks, so its centre is a mean and needn't be a level. Weight in a distant band can pull a mark far out, and the centre too.", "The shares of the highest filled and the lowest empty state are means over any states that are degenerate with them. Those within 0.3 eV can differ, since a flatter band nearby can outweigh that state.", "The rest of the states lies in shells that aren't named, such as most elements' outer s, or in no orbital, as between the atoms. Most metals' empty p shells aren't projected on, so their neighbours' counts and shares take in part of that weight.", "These states are calculated without spin–orbit coupling, which would split I 5p and Tl 6p.", "The remaining notes are on the crystal's structure and ground state.", "Without spin–orbit coupling, the gap in r²SCAN+rVV10 of a halide of Tl or Pb is typically about 10% too narrow.", "With spin–orbit coupling a gap in r²SCAN+rVV10 is usually too narrow, so it needn't be nearer the real one than the gap without."], "structure": {"cell": {"a": 4.936, "b": 6.984, "c": 14.871}, "sites": [["K", "4i", 0, 0, 0.3341], ["Tl", "2a", 0, 0, 0], ["I", "2d", 0.5, 0, 0.5], ["I", "4j", 0.5, 0, 0.1674]], "relaxed_in": "r²SCAN+rVV10", "starting_structure": "a calculated one from the Alexandria database"}, "values": {"filled_shells": {"K 3p": {"electrons_per_atom": 6.0, "centre_eV": -12.91, "lower_mark_eV": -13.0, "upper_mark_eV": -12.8}, "Tl 6s": {"electrons_per_atom": 2.0, "centre_eV": -3.81, "lower_mark_eV": -4.6, "upper_mark_eV": -0.3}, "Tl 6p": {"electrons_per_atom": 1.0, "centre_eV": null, "lower_mark_eV": null, "upper_mark_eV": -1.2}, "I 5p": {"electrons_per_atom": 5.6, "centre_eV": -1.26, "lower_mark_eV": -2.0, "upper_mark_eV": -0.7}}, "shares_within_0.3_eV_of_the_valence_band_top_percent": {"I 5p": 72, "Tl 6s": 25, "Tl 6p": 2, "the rest": 2}, "shares_within_0.3_eV_of_the_conduction_band_bottom_percent": {"Tl 6p": 80, "I 5p": 5, "the rest": 15}, "shares_of_the_highest_filled_state_percent": {"I 5p": 72, "Tl 6s": 26, "the rest": 2}, "shares_of_the_lowest_empty_state_percent": {"Tl 6p": 85, "I 5p": 3, "the rest": 12}}, "ground_state": {"method": "r²SCAN+rVV10", "program": "our DFT code", "energy_above_hull_meV_per_atom": 8, "magnetic_order": "none"}, "notes_on_the_results": {"notes": ["Part of Tl 6p lies far down, among the s bands, which pull its lower mark down to −11.4 eV, and can pull its centre too, which comes out at −2.95 eV, so neither is given as a value.", "The highest energy at which K 3p holds most of the states is −12.86 eV, and the next band begins 1.20 eV above that."]}, "run_times": {"this_property": ["Our DFT code, r²SCAN+rVV10 single point with density of states (6 atoms, 6×6×6 k-mesh, 12×12×12 k-mesh for the density of states): 24 s on 16 vCPUs (Intel Xeon)."]}}